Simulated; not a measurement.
{"formula": "MnRh5Ga4", "space_group": "P4/mmm", "property": "magnetic ground state among collinear orders", "method": {"name": "r²SCAN", "program": "dft", "known_error": "On metals of V to Ni other than oxides and halides in our tests, it told rightly whether a magnet has a net moment or is an antiferromagnet in 82 of 96, made strong magnets' net moments 14% too large on average, and gave moments to 13 of 22 that have no magnetic order. Its competing phases and elements may have used any of our builds. Put on one zero, their energies agreed within 0.13 meV per atom in nine of ten, but about one magnetic run in fifty ended in another state."}, "notes": ["The moments are spins alone, and a site's is that within a sphere whose radius is about 0.4 of its atom's shortest bond.", "A label such as Rh2 counts that element's sites, in the structure's order.", "The polarisation is averaged over about 0.1 eV.", "Moments that are too large can reverse the polarisation's sign, as they do in iron.", "In our tests r²SCAN made most magnetic metals' net moments too large, a few by over half. A weak moment can be several times too large, and even a large one may not be real."], "caution": "Some of these results are doubtful; see the notes after them.", "values": {"magnetic_order": "ferromagnetic", "kind_of_order_is_decided_in_this_method": true, "net_moment_μB_per_formula_unit": 4.72, "magnetisation_T": 0.4, "site_moments_μB": {"Mn": 4.0, "Rh2": 0.35}, "spin_polarisation_at_fermi_level_percent": 7, "list_of_orders": [{"order": "parallel spins", "energy_meV_per_magnetic_atom": 0}, {"order": "spins opposed in none of the Mn–Mn pairs at 3.01 Å, none at 4.26 Å and all at 15.03 Å", "energy_meV_per_magnetic_atom": 4.3}, {"order": "spins opposed in all of the Mn–Mn pairs at 3.01 Å, none at 4.26 Å and none at 15.03 Å", "energy_meV_per_magnetic_atom": 33}, {"order": "spins opposed in all of the Mn–Mn pairs at 3.01 Å, none at 4.26 Å and all at 15.03 Å", "energy_meV_per_magnetic_atom": 36}]}, "structure": {"cell": {"a": 3.012, "c": 15.033}, "sites": [["Mn", "1a", 0, 0, 0], ["Rh", "1d", 0.5, 0.5, 0.5], ["Rh", "2h", 0.5, 0.5, 0.1057], ["Rh", "2h", 0.5, 0.5, 0.3025], ["Ga", "2g", 0, 0, 0.1981], ["Ga", "2g", 0, 0, 0.3997]], "relaxed_in": "r²SCAN", "starting_structure": "a calculated one from the Alexandria database"}, "ground_state": {"method": "r²SCAN", "program": "dft", "energy_above_hull_meV_per_atom": 30}, "notes_on_the_results": {"notes": ["By their coarse meshes of k-points, the list's energies can be several meV off.", "This is the lowest state found from nine collinear starts. The list's distances and energies, per Mn, are from rougher runs with fewer k-points, on the structure relaxed from parallel spins. With the full k-points, and relaxed only where that promised a gain, the best other state lies 19.6 meV per Mn higher. The list leaves out further states, from +40 up."]}}